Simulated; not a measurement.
{"formula": "YCrW2O8", "space_group": "P2/c", "property": "lattice thermal conductivity", "of": {"temperature_K": 600}, "method": {"name": "the phonons' Boltzmann equation with three-phonon, four-phonon and isotope scattering but none by spins, and wave-like tunnelling between branches, on forces from r²SCAN+U", "program": "The DFT code, phono3py 4.13 and FourPhonon 1.3, with our own scripts for the force constants", "known_error": "Our test against measurement left out runs that failed such a check."}, "notes": ["Cr and W are ordered here on sites with like surroundings, over which a real sample may mix them at random. The conductivity is the ordered model's. Scattering by disorder is left out, so the disordered alloy's may be several times lower, above all where it mixes unlike masses.", "The forces are those of the ferromagnetic state that was calculated, at 0 K. Heat that the spins carry is left out, and so is their scattering of phonons. That scattering would lower the lattice's part, above all where the spins are disordered. In our test at 300 K, MnF₂, MnO and MnTe, and NiO and Fe₂O₃ with a U, came out at 0.7 to 1.4 times their measured conductivities, but Cr₂O₃ at 3.4 times.", "Wavevectors q are in the reciprocal axes of the conventional cell.", "The values leave out spin–orbit coupling.", "The remaining notes are on the crystal's structure and ground state.", "The gap in r²SCAN+U may be too narrow, but a U on Mo or W can also open a gap in a crystal that is really a metal.", "The magnetic orders were compared without spin–orbit coupling, which is strong on W, and can change which is lowest.", "r²SCAN+U can choose the wrong magnetic order, or give one to a crystal that really has none."], "caution": "Some of these results are doubtful; see the notes after them.", "structure": {"cell": {"a": 5.201, "b": 5.598, "c": 10.793, "beta": 116.23}, "sites": [["Y", "2e", 0, 0.1704, 0.25], ["Cr", "2f", 0.5, 0.8261, 0.25], ["W", "4g", 0.2441, 0.3333, 0.9965], ["O", "4g", 0.1765, 0.3992, 0.616], ["O", "4g", 0.2555, 0.1082, 0.1252], ["O", "4g", 0.2773, 0.1474, 0.8565], ["O", "4g", 0.3288, 0.3802, 0.4083]], "relaxed_in": "r²SCAN+U (U = 1 eV on Cr and 3 eV on W)", "starting_structure": "a calculated one from the Materials Project"}, "values": {"conductivity_W_per_m_K": null}, "ground_state": {"method": "r²SCAN+U", "program": "dft", "energy_above_hull_meV_per_atom": 82, "magnetic_order": "ferromagnetic"}, "notes_on_the_results": {"notes": ["Those differ slightly, which adds to the error of any difference between the runs, and can by itself fail a check.", "The conductivity isn't settled, since the fitted force constants miss the cubic forces by 29.1%, where the limit is 25%. That is a failure of the fit, which in a magnet or a metal can come of the electrons changing their state as the atoms move.", "The solution itself came to 3.31 W/(m K), as a mean over directions. That and the figures below may be far off, and count as no values. The force constants were fitted to the forces in 70 randomly displaced supercells, with Born charges found by perturbation theory with PBEsol+U, on the crystal as relaxed in that, with a U of 2.8 eV on Cr and 6.2 eV on W.", "By direction, the solution came to 4.01 W/(m K) along a, 2.85 along b and 3.24 along c, and its principal values are 2.85, 3.08 and 4.01. The lowest lies along b.", "The heat capacity is 3.26 MJ/(m³ K). In displacements as large as classical thermal motion's, the cubic forces are 22% of the harmonic ones. The strongest bonds set that figure, which says little of a loosely held atom. Over all the modes, most of which carry little heat, the phonons' widths are on average 3.6% of their frequencies. Four-phonon collisions make 7% of the scattering of those that carry the heat.", "Half of the heat is carried by phonons below 61 cm⁻¹, and nine tenths below 231, in a spectrum that reaches 799. Half is carried by free paths of over 15 nm, in modes that hold 0.76% of the heat capacity. Half is carried by phonons that are faster than 2.7 km/s, and half by those that live longer than 4.7 ps. These medians follow whichever modes still carry the heat, so more scattering can raise them.", "By frequency, in steps of 50 cm⁻¹ from zero, the shares of the heat are 39, 33, 11, 5, 3, 2, 2 and 1%, with 4% above 400. By branch, counted from the lowest at each wavevector, the first 6 carry 22, 24, 19, 4, 4 and 2%, and the other 66 together 26%.", "These are the 8 modes with the largest shares of the heat on this mesh of 315 wavevectors, each with its number of equivalent wavevectors, its frequency, speed and lifetime, and their joint share: branch 3 at q = (0, 0, 1/5), ×2, 41 cm⁻¹, 5.9 km/s, 18 ps, 3.4%; branch 2 at q = (1/9, 0, −1/5), ×2, 24 cm⁻¹, 3.4 km/s, 39 ps, 2.8%; branch 2 at q = (1/9, 0, 0), ×2, 25 cm⁻¹, 3.5 km/s, 30 ps, 2.2%; branch 3 at q = (1/9, 0, 0), ×2, 48 cm⁻¹, 5.7 km/s, 10 ps, 2.1%; branch 3 at q = (1/9, 0, −1/5), ×2, 50 cm⁻¹, 5.9 km/s, 9.7 ps, 2.1%; branch 2 at q = (0, 1/7, 1/5), ×4, 33 cm⁻¹, 3.3 km/s, 16 ps, 2.0%; branch 1 at q = (0, 0, 1/5), ×2, 22 cm⁻¹, 3.2 km/s, 31 ps, 1.8%; branch 3 at q = (0, 1/7, 0), ×2, 45 cm⁻¹, 5.2 km/s, 8.3 ps, 1.8%. The modes nearest Γ also stand for the longer waves that the mesh misses, so their shares, and those of the lowest frequencies, depend on the mesh.", "It would be 6% higher without four-phonon scattering, the same with one isotope of each element, and the same by relaxation times, which treat every collision as resisting the flow. Tunnelling between modes gives 21% of it, or 0.71 W/(m K), which is left out of the shares of the heat above. Our own correction for the longest sound waves, which phono3py's mesh samples poorly, gives 11% of the conductivity. In grains of 100 nm, whose walls scatter every phonon, it is 2.76 W/(m K), or 83% as much. That includes 0.71 W/(m K) of tunnelling, which was calculated again with the walls' scattering added to the modes' widths. Of the heat in those grains, tunnelling aside, half is carried below 72 cm⁻¹ and nine tenths below 283, and the lowest three branches carry 56%. With tunnelling, the conductivity within such a grain is 3.29 W/(m K) along a, 2.44 along b and 2.69 along c. Tunnelling isn't calculated again for the mean values without four-phonon scattering and with one isotope of each element, but is held at 0.71 W/(m K).", "By the fitted force constants, the lowest optical mode at Γ is 79 cm⁻¹, moving the atoms mostly along a, with 73% of its kinetic energy on W and 19% on O; and the lowest mode of the waves that double the cell, at q = (0, 0, 1/2), is 51 cm⁻¹, with 56% of its kinetic energy on W, 20% on Y and 18% on O. A mode can be low because its atoms are heavy, so these shares needn't show which atom is held most loosely.", "A separate calculation of its harmonic spectrum, by frozen waves, found no imaginary mode at its own wavevectors.", "The remaining notes are on the crystal's structure and ground state.", "A U works against bonds between atoms of Mo or W, and favours moments in their place. In this crystal, atoms of Mo or W have moments, and their polyhedra share edges or faces. Not all such neighbours really bond. But if these do, their moments, their couplings and the gap may be false, and a form with shorter bonds may be more stable. An oxide may also seem much more stable than it is: of 36 with such moments, the U lowered the energy above the hull in 28, and by over 100 meV per atom in 11."]}, "run_times": {"this_property": ["Drawing of randomly displaced supercells: 3 s on 4 vCPUs (AMD EPYC).", "r²SCAN+U single point, 73 runs (spin-polarised): from 20 s (72 atoms, 8 k-points) to 8.1 min (120 atoms, 10 k-points) on 16 vCPUs, summing to 2.9 h.", "r²SCAN+U single point, with its SCF unconverged (120 atoms, 2×2×2 k-mesh, spin-polarised): 14 min on 16 vCPUs (AMD EPYC).", "r²SCAN+U single point (120 atoms, 2×2×2 k-mesh, spin-polarised): 75 min on 32 vCPUs (Intel Xeon).", "PBEsol+U single point, 4 runs (24 atoms, spin-polarised): from 17 s to 33 s (both of those: 36 k-points) on 4 vCPUs (Intel Xeon), summing to 91 s.", "PBEsol+U single point (24 atoms, 144 k-points, spin-polarised): 10 s on 16 vCPUs (AMD EPYC).", "PBEsol+U search for the lowest filling of the orbitals, 2 runs (24 atoms, 12 k-points, spin-polarised, light settings): 19 s to 3.4 min each on 4 vCPUs (Intel Xeon).", "PBEsol+U relaxation (24 atoms, 72 k-points, spin-polarised, 8 steps): 34 s on 16 vCPUs (Intel Xeon).", "PBEsol+U single point with band energies, 3 runs (24 atoms, 144 k-points, spin-polarised): from 31 s (bands at 96 k-points) to 49 s (bands at 30 k-points) on 16 vCPUs, summing to 1.9 min.", "PBEsol+U DFPT permittivity and Born charges with their ground state (24 atoms, 90 k-points, further k-points of its own for the field's response, spin-polarised): 6.5 min on 16 vCPUs (Intel Xeon).", "phono3py and FourPhonon, phonon Boltzmann transport with three-phonon scattering and randomly sampled four-phonon processes, after a fit of force constants to given forces (24 atoms, 315 three-phonon q-points): 8.9 min on 16 vCPUs (Intel Xeon).", "Together these used 95 vCPU-hours."]}}